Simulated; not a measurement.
{"formula": "La2Pd4CuAl3", "space_group": "P-4m2", "property": "electric field gradients and quadrupole couplings", "method": {"name": "r²SCAN", "program": "our DFT code", "known_error": "In our tests on 74 crystals, 83 quadrupole couplings of various elements lay typically 10% from the measured ones, and within 25% four times in five, though small ones can be far off."}, "notes": ["The gradients are for atoms at rest. Vzz is the tensor's principal value of largest size. A coupling is the size of eQVzz/h, for the isotope's tabulated quadrupole moment Q (Stone, IAEA, INDC(NDS)-0833, 2021). A site's number counts its element's sites in the structure's order."], "caution": "Some of these results are doubtful; see the notes after them.", "values": {"sites": {"La": {"Vzz_1e21_V_per_m2": -3.67, "asymmetry": 0.37, "isotope": "139La", "quadrupole_coupling_size_MHz": 18.3, "highest_NQR_line_MHz": 3.86}, "Pd1": {"Vzz_1e21_V_per_m2": 5.12, "asymmetry": 0.0, "isotope": "105Pd", "quadrupole_coupling_size_MHz": 81.7, "highest_NQR_line_MHz": 24.5}, "Pd2": {"Vzz_1e21_V_per_m2": 4.4, "asymmetry": 0.0, "isotope": "105Pd", "quadrupole_coupling_size_MHz": 70.2, "highest_NQR_line_MHz": 21.1}, "Pd3": {"Vzz_1e21_V_per_m2": -3.62, "asymmetry": 0.97, "isotope": "105Pd", "quadrupole_coupling_size_MHz": 57.8, "highest_NQR_line_MHz": 15.4}, "Cu": {"Vzz_1e21_V_per_m2": 1.92, "asymmetry": 0.0, "Vzz_axis": "along c", "isotope": "63Cu", "quadrupole_coupling_size_MHz": 10.2, "highest_NQR_line_MHz": 5.12}, "Al1": {"Vzz_1e21_V_per_m2": -1.24, "asymmetry": 0.0, "isotope": "27Al", "quadrupole_coupling_size_MHz": 4.4, "highest_NQR_line_MHz": 1.32}, "Al2": {"Vzz_1e21_V_per_m2": -0.61, "asymmetry": 0.02, "isotope": "27Al", "quadrupole_coupling_size_MHz": 2.15, "highest_NQR_line_MHz": 0.646}}}, "structure": {"cell": {"a": 4.359, "c": 10.226}, "sites": [["La", "2g", 0, 0.5, 0.255], ["Pd", "1a", 0, 0, 0], ["Pd", "1b", 0.5, 0.5, 0], ["Pd", "2g", 0, 0.5, 0.633], ["Cu", "1c", 0.5, 0.5, 0.5], ["Al", "1d", 0, 0, 0.5], ["Al", "2g", 0, 0.5, 0.8801]], "relaxed_in": "r²SCAN", "starting_structure": "a calculated one from the Alexandria database"}, "ground_state": {"method": "r²SCAN", "program": "our DFT code", "energy_above_hull_meV_per_atom": 36, "magnetic_order": "none"}, "notes_on_the_results": {"notes": ["By Löwdin's projections, Cu's d orbitals hold 9.74 electrons, and dxy + dx²−y² − (dxz + dyz)/2 − dz² is −0.02, with z along the axis of Vzz. These counts move charge from anions to cations, so they compare only between sites with like neighbours, and to about 0.03 electron. A positive imbalance makes Vzz more positive, but uneven p orbitals, which aren't counted, often outweigh it.", "The gradient at Pd1, Pd2 and Pd3 is what is left of large parts that cancel. In our repeats of gradients over 0.3 × 10²¹ V/m² that passed our other checks, our DFT code's and VASP's sizes differed by over a quarter at 3 of 36 sites of Pd and 12 of 55 of Pt.", "At La, Pd1, Pd2, Pd3, Al1 and Al2, a coarser mesh of k-points may change the gradient by up to a quarter, or by 0.04 × 10²¹ V/m² where it is small.", "Where the asymmetry is near 1, Vzz's sign and axis say little."]}, "run_times": {"this_property": ["Our DFT code, r²SCAN single point with electric field gradients (10 atoms, 2,028 k-points): 27 s on 16 vCPUs (AMD EPYC).", "Our DFT code, r²SCAN single point with electric field gradients (10 atoms, 968 k-points): 52 s on 4 vCPUs (AMD EPYC).", "Our DFT code, r²SCAN single point (10 atoms, 432 k-points): 29 s on 4 vCPUs (AMD EPYC).", "Together these used 13 vCPU-minutes."]}}